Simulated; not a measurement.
{"formula": "Y2Ni2Au", "space_group": "Cmmm", "property": "surface energy and work function", "of": {"face": "(1 1 0)", "termination": "Y, with Ni at 0.63 Å beneath it as cut"}, "method": {"name": "r²SCAN on a slab", "program": "dft", "known_error": "In our r²SCAN tests, work functions were 0.2 eV too low on average and up to 0.7 (37 faces of 16 crystals), and five elements' mean surface energies within 21% of measurement; compounds' are untested."}, "notes": ["The slab has no spin, so any moment that Ni would take up at the face is left out.", "The surface stress is rough: in our test on one face of a metal, it went from 0.8 to 1.9 N/m with the mesh and the thickness.", "The cut breaks 15.4 Y–Au (3.18 Å), 15.4 Y–Ni (2.81 Å), 3.9 Ni–Ni (2.35 Å) and 3.9 Y–Y (3.54 Å) bonds per nm², for the two new faces together.", "The slab is bare and stoichiometric. A learned potential (PET-OMat) chose its cut and starting positions, from which r²SCAN relaxed it. A reconstruction may have been missed, and no other thickness was tried.", "The values leave out spin–orbit coupling."], "structure": {"cell": {"a": 3.803, "b": 13.628, "c": 3.67}, "sites": [["Y", "4i", 0, 0.13, 0], ["Ni", "4j", 0, 0.3009, 0.5], ["Au", "2c", 0.5, 0, 0.5]], "relaxed_in": "r²SCAN", "starting_structure": "a calculated one from the Alexandria database", "slab": {"atoms": 20, "thickness_A": 14.7, "surface_cell": {"a": 3.67, "b": 7.07, "gamma": 90.0}}}, "values": {"surface_energy_J_per_m2": 1.53, "work_function_eV": 3.0, "tensile_surface_stress_averaged_over_directions_N_per_m": 1.3, "outer_atoms_move_out_from_slab_middle_A": {"Y": -0.21}}, "ground_state": {"method": "r²SCAN", "program": "dft", "energy_above_hull_meV_per_atom": 17, "magnetic_order": "none"}, "run_times": {"this_property": ["The learned potential PET-OMat, first guess at the structure, which DFT may not use (5 atoms): 8 s on 4 vCPUs (AMD EPYC).", "The learned potential PET-OMat, screening and relaxations of candidate slabs, 3 runs (at most 112 atoms): from 44 s (1 face) to 2.0 min (12 faces) on 16 vCPUs (AMD EPYC), summing to 3.5 min.", "r²SCAN relaxation in a fixed cell, 5 runs (cell with vacuum): from 23 s (20 atoms, 49 k-points, 4 steps) to 81 s (20 atoms, 60 k-points, 5 steps) on 16 vCPUs (Intel Xeon), summing to 4.3 min.", "r²SCAN single point, 4 runs: from 63 s (5 atoms, 2,160 k-points) to 2.2 min (10 atoms, 225 k-points, cell with vacuum) on 4 vCPUs (Intel Xeon), summing to 5.9 min.", "r²SCAN single point, 6 runs: from 26 s (10 atoms, 1,080 k-points) to 3.1 min (40 atoms, 60 k-points, cell with vacuum) on 16 vCPUs (Intel Xeon), summing to 7.6 min.", "Together these used 4.5 vCPU-hours.", "These runs were for 5 cuts of its faces together."]}}